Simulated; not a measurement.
{"material": "amorphous SiO₂/largely crystalline HfO₂ with an oxide layer of 75% Ga and 25% Al", "family": "dipole layers between amorphous silica and largely crystalline hafnia", "design": {"dopant": "Al", "codopant": "Ga", "share": 75}, "added_cations_1e14_per_cm2": {"Al": 1.81, "Ga": 5.44}, "method": "Learned potentials made this structure. NEP89 quenched the two films, and PET-MAD relaxed them, and then, with every mass set to 25 u, melted the middle of the stack at 5000 K, held it at 3200 K for 4.5 ps, cooled it to 1400 K in 9 ps and then to 100 K, and relaxed it. r²SCAN at 500 eV (PAW, Γ point, dipole correction) then relaxed it for up to 12 steps, towards 0.12 eV/Å. Atoms tagged 0 stayed where the potentials put them, and those tagged 2 moved as one body. The undoped stacks' and crystalline oxides' values were calculated beforehand in the DFT code, with the same PAW files. A threshold shift is the vacuum step of a blank, which is the same stack with a layer of HfO₂, less this stack's.", "check_against_measurements": "This method missed its check: for six elements, differences between mean shifts were 0.32 V off, where 0.25 was allowed and predicting no change gives 0.44. That supports a large change's direction, and not its size. The other quantities are unchecked. Measured with Al alone, in other stacks: +40 mV for each 10¹⁴/cm² (Suarez-Segovia et al., IEEE Electron Device Letters), and +0.12 V for 0.56 nm of its oxide (Zheng et al., IEEE Transactions on Electron Devices, 2022). No measured shift was compared for Ga.", "limits": "There is no silicon channel, gate metal or fixed charge, and the layer was put at the interface by hand. The potentials have no explicit long-range electrostatics. PET-MAD's energies favour large dipoles more than r²SCAN's do, so it probably exaggerates differences between layers. The slab's free faces can set its gap. The melt's height is fixed by an assumed volume for each oxide, which the added thickness mostly repeats.", "note": "This is one small glass. Its step scatters from glass to glass by 0.6 to 1.2 V, depending on the layer, so only the mean of many is a prediction. A state's shares are as the DFT code divides it among the atoms, and another division would give other shares.", "zero_of_the_shifts": "The blank only adds HfO₂ to HfO₂, which should shift nothing, yet its vacuum step lies 0.26 ± 0.05 V from that of the stack with no layer, for an unknown cause. So the zero of these shifts is unsure by about that much, and those from the blank were mostly more negative than the measured ones.", "threshold_shift_of_all_cells_V": {"mean": 0.098, "standard_error": 0.073, "cells": 128, "mean_from_the_stack_with_no_layer": 0.363}, "r2SCAN": {"vacuum_step_hafnia_less_silica_eV": -1.732, "slab_gap_eV": 3.566, "highest_filled_state_shares": {"O": 0.94, "Si": 0.0, "Hf": 0.0, "Ga": 0.05, "Al": 0.0}, "lowest_empty_state_shares": {"O": 0.47, "Si": 0.01, "Hf": 0.45, "Ga": 0.07, "Al": 0.01}, "threshold_shift_V": 0.31, "largest_force_left_eV_per_angstrom": 0.074, "dopants": {"Al": {"effective_coordination_number": 3.95, "oxygen_bond_angstrom": 1.757, "share_of_its_oxygens_on_Si": 0.38, "share_of_its_oxygens_on_Hf": 0.5}, "Ga": {"effective_coordination_number": 4.21, "oxygen_bond_angstrom": 1.882, "share_of_its_oxygens_on_Si": 0.29, "share_of_its_oxygens_on_Hf": 0.53}}, "Si_O_Si_bridges": 43, "oxygens_on_one_Si": 10, "O_O_bonds": 0}, "structure_from_the_learned_potentials": {"cell_angstrom": [10.5, 10.5, 29.0], "elements": "O O Si O O O O O O Si Si O Si Si Si O O O Si O O O Si O O O Si Si O O Si O O O Si O Si O O Si O O O O O Si O Si O Si Si O O Si Si Si O O O O O Si O O O O Si Si O O O O Hf Hf O Hf O O Hf O Hf O O Hf Hf O Hf O Hf O O O O O O Hf O O O O O Hf O Hf O O Hf Hf O O Hf O O O O O O O O O Hf O O O O Hf O O Hf Hf Hf O O Hf O Hf Hf O O O O O Hf O Ga Ga O O Al O O Al O O Ga O O O Ga Ga Ga O O O", "tags": "10000100011111010100010000011110100100011101110110011100100100010010101011121212111122212122221111112211112121212221212212112212111122222222112211111111111111111111", "positions_angstrom": [[5.253, 4.493, 10.355], [2.27, 1.735, 8.575], [4.449, 5.534, 6.378], [8.019, 7.15, 5.385], [8.524, 3.012, 6.609], [9.497, 5.606, 10.293], [5.318, 6.712, 5.637], [0.569, 9.319, 8.825], [6.514, 10.289, 7.875], [2.895, 0.754, 9.804], [2.558, 7.218, 11.76], [5.656, 8.438, 9.662], [9.044, 10.21, 13.967], [1.801, 1.491, 12.486], [6.81, 8.898, 8.693], [8.084, 2.678, 13.552], [5.598, 1.404, 6.012], [8.316, 9.062, 9.329], [6.651, 0.181, 6.277], [6.735, 7.722, 7.583], [9.37, 0.597, 8.029], [6.704, 1.565, 11.52], [8.494, 4.187, 7.722], [1.124, 5.967, 8.501], [9.398, 8.479, 7.076], [2.342, 7.92, 7.354], [1.857, 1.486, 6.987], [9.776, 3.946, 10.301], [4.335, 0.922, 10.601], [8.84, 0.397, 12.489], [8.169, 1.856, 12.148], [7.057, 4.287, 8.422], [3.264, 5.77, 11.607], [2.818, 5.676, 6.284], [5.484, 4.293, 8.767], [3.061, 2.469, 12.444], [4.62, 2.615, 6.51], [8.17, 0.663, 5.84], [8.886, 5.684, 7.306], [5.204, 8.264, 11.176], [0.301, 5.771, 13.773], [3.574, 8.35, 11.238], [1.88, 10.378, 6.756], [10.044, 0.483, 19.914], [2.286, 7.612, 13.331], [0.63, 5.824, 10.041], [4.791, 5.529, 7.973], [8.686, 2.31, 15.005], [5.834, 9.551, 11.894], [1.972, 9.331, 7.989], [1.638, 6.504, 7.034], [8.964, 2.866, 11.153], [4.975, 0.815, 13.371], [4.861, 5.364, 11.672], [9.27, 1.555, 6.706], [6.573, 7.714, 5.963], [1.183, 7.07, 10.921], [0.367, 1.914, 6.428], [4.869, 4.063, 5.778], [0.508, 2.394, 12.922], [4.868, 2.918, 8.112], [9.285, 6.987, 6.424], [3.149, 9.836, 8.981], [4.981, 4.524, 13.034], [9.59, 3.572, 8.75], [6.321, 9.27, 5.49], [5.407, 0.626, 11.81], [9.541, 9.507, 8.332], [1.757, 0.784, 11.001], [3.066, 2.214, 6.19], [0.887, 4.256, 10.582], [0.346, 6.641, 6.032], [6.886, 2.029, 17.978], [8.437, 9.77, 19.402], [9.446, 8.319, 18.673], [3.127, 0.769, 22.078], [6.68, 8.596, 19.581], [8.376, 9.861, 21.599], [4.959, 9.853, 19.564], [6.625, 7.456, 23.612], [4.126, 0.729, 15.079], [7.535, 2.338, 16.096], [1.755, 9.506, 18.007], [4.723, 4.577, 16.238], [10.126, 6.017, 22.089], [3.122, 4.642, 23.563], [8.38, 3.352, 23.185], [6.532, 5.822, 20.015], [4.878, 8.604, 23.183], [8.077, 5.971, 18.051], [1.378, 7.133, 21.797], [4.875, 1.887, 21.792], [4.877, 7.135, 21.794], [3.124, 9.893, 23.546], [10.226, 9.027, 13.89], [6.28, 7.064, 18.337], [10.072, 5.596, 19.921], [3.298, 5.869, 20.064], [2.281, 4.415, 14.291], [6.614, 3.303, 19.631], [10.125, 7.455, 23.612], [3.126, 6.016, 22.089], [3.308, 0.526, 19.873], [4.707, 4.26, 19.496], [5.522, 0.314, 16.446], [7.86, 0.064, 17.63], [6.626, 6.019, 22.086], [1.596, 5.056, 19.415], [10.13, 2.202, 23.606], [5.183, 3.108, 17.632], [8.376, 8.606, 23.184], [4.891, 5.62, 18.005], [8.381, 4.611, 21.606], [1.38, 1.886, 21.787], [1.372, 9.858, 21.599], [6.489, 0.663, 19.731], [6.629, 9.898, 23.555], [4.457, 8.369, 18.293], [4.882, 9.859, 21.6], [10.131, 4.645, 23.563], [1.393, 0.533, 19.06], [3.126, 2.199, 23.612], [3.146, 9.469, 15.574], [9.176, 6.89, 15.894], [4.872, 4.609, 21.606], [4.876, 3.352, 23.187], [9.887, 3.396, 15.407], [6.627, 4.645, 23.557], [10.028, 6.711, 17.674], [2.738, 7.998, 17.162], [8.202, 4.609, 19.531], [3.413, 6.204, 15.954], [8.375, 7.136, 21.795], [10.128, 0.767, 22.079], [6.626, 2.205, 23.608], [1.377, 8.602, 23.183], [6.626, 0.77, 22.08], [3.129, 7.453, 23.615], [10.126, 9.896, 23.554], [8.378, 1.886, 21.792], [0.963, 1.784, 17.662], [2.862, 3.53, 19.189], [1.379, 3.351, 23.185], [1.377, 4.607, 21.604], [7.334, 6.781, 15.269], [9.637, 7.163, 14.083], [4.117, 2.8, 15.16], [8.749, 3.006, 18.336], [3.667, 3.545, 13.59], [6.683, 8.046, 16.557], [9.544, 0.917, 14.95], [6.987, 9.796, 16.26], [0.442, 4.747, 17.632], [1.224, 7.687, 15.691], [10.311, 3.092, 17.279], [1.539, 6.832, 18.297], [5.642, 6.797, 11.714], [6.352, 5.319, 15.667], [2.01, 6.242, 14.685], [1.661, 9.15, 14.392], [0.517, 3.914, 13.912], [2.102, 0.364, 13.69], [7.919, 7.024, 13.588], [7.697, 9.709, 14.678]]}, "structure_after_r2SCAN": {"cell_angstrom": [10.5, 10.5, 29.0], "elements": "O O Si O O O O O O Si Si O Si Si Si O O O Si O O O Si O O O Si Si O O Si O O O Si O Si O O Si O O O O O Si O Si O Si Si O O Si Si Si O O O O O Si O O O O Si Si O O O O Hf Hf O Hf O O Hf O Hf O O Hf Hf O Hf O Hf O O O O O O Hf O O O O O Hf O Hf O O Hf Hf O O Hf O O O O O O O O O Hf O O O O Hf O O Hf Hf Hf O O Hf O Hf Hf O O O O O Hf O Ga Ga O O Al O O Al O O Ga O O O Ga Ga Ga O O O", "tags": "10000100011111010100010000011110100100011101110110011100100100010010101011121212111122212122221111112211112121212221212212112212111122222222112211111111111111111111", "positions_angstrom": [[5.236, 4.518, 10.353], [2.27, 1.735, 8.575], [4.449, 5.534, 6.378], [8.019, 7.15, 5.385], [8.524, 3.012, 6.609], [9.491, 5.68, 10.247], [5.318, 6.712, 5.637], [0.569, 9.319, 8.825], [6.514, 10.289, 7.875], [2.894, 0.758, 9.791], [2.55, 7.291, 11.747], [5.642, 8.467, 9.656], [9.072, 10.346, 13.872], [1.784, 1.578, 12.435], [6.81, 8.898, 8.693], [8.056, 2.749, 13.493], [5.598, 1.404, 6.012], [8.316, 9.061, 9.328], [6.651, 0.181, 6.277], [6.735, 7.722, 7.583], [9.37, 0.597, 8.029], [6.689, 1.624, 11.463], [8.494, 4.187, 7.722], [1.124, 5.967, 8.501], [9.398, 8.479, 7.076], [2.342, 7.92, 7.354], [1.857, 1.486, 6.987], [9.766, 4.024, 10.277], [4.33, 0.954, 10.573], [8.874, 0.51, 12.388], [8.145, 1.944, 12.086], [7.057, 4.287, 8.422], [3.246, 5.84, 11.588], [2.818, 5.676, 6.284], [5.484, 4.293, 8.767], [3.038, 2.565, 12.385], [4.62, 2.615, 6.51], [8.17, 0.663, 5.84], [8.886, 5.684, 7.306], [5.204, 8.316, 11.174], [0.284, 5.885, 13.646], [3.575, 8.425, 11.254], [1.88, 10.378, 6.756], [10.16, 0.721, 19.748], [2.24, 7.699, 13.307], [0.628, 5.889, 10.036], [4.791, 5.529, 7.973], [8.722, 2.431, 14.924], [5.842, 9.605, 11.881], [1.972, 9.331, 7.989], [1.638, 6.504, 7.034], [8.898, 3.001, 11.126], [4.961, 0.903, 13.319], [4.841, 5.418, 11.651], [9.27, 1.555, 6.706], [6.573, 7.714, 5.963], [1.183, 7.148, 10.89], [0.367, 1.914, 6.428], [4.869, 4.063, 5.778], [0.487, 2.491, 12.818], [4.868, 2.918, 8.112], [9.285, 6.987, 6.424], [3.149, 9.836, 8.981], [4.952, 4.599, 13.027], [9.59, 3.572, 8.75], [6.321, 9.27, 5.49], [5.408, 0.675, 11.772], [9.541, 9.507, 8.332], [1.76, 0.802, 10.988], [3.066, 2.214, 6.19], [0.87, 4.327, 10.599], [0.346, 6.641, 6.032], [7.008, 2.295, 17.921], [8.566, 9.993, 19.23], [9.579, 8.592, 18.426], [3.245, 1.031, 21.916], [6.801, 8.863, 19.418], [8.494, 10.123, 21.437], [5.076, 10.114, 19.398], [6.743, 7.718, 23.45], [4.079, 0.845, 15.004], [7.577, 2.493, 16.012], [1.916, 9.757, 17.849], [4.8, 4.748, 16.104], [10.244, 6.279, 21.927], [3.24, 4.905, 23.401], [8.498, 3.614, 23.023], [6.655, 6.094, 19.862], [4.996, 8.866, 23.021], [8.214, 6.257, 17.887], [1.496, 7.395, 21.635], [4.993, 2.15, 21.63], [4.995, 7.397, 21.632], [3.242, 10.155, 23.384], [10.24, 9.148, 13.783], [6.394, 7.303, 18.2], [10.193, 5.828, 19.777], [3.418, 6.118, 19.896], [2.244, 4.519, 14.233], [6.744, 3.6, 19.506], [10.243, 7.717, 23.45], [3.244, 6.278, 21.927], [3.426, 0.78, 19.722], [4.812, 4.517, 19.346], [5.47, 0.415, 16.356], [7.887, 0.275, 17.497], [6.744, 6.281, 21.924], [1.697, 5.32, 19.256], [10.248, 2.464, 23.444], [5.293, 3.318, 17.521], [8.494, 8.869, 23.022], [5.025, 5.846, 17.83], [8.499, 4.873, 21.444], [1.498, 2.149, 21.625], [1.49, 10.12, 21.437], [6.6, 0.935, 19.614], [6.747, 10.161, 23.393], [4.557, 8.565, 18.215], [5.0, 10.122, 21.438], [10.249, 4.907, 23.401], [1.517, 0.767, 18.915], [3.244, 2.461, 23.45], [3.151, 9.522, 15.439], [9.178, 7.082, 15.66], [4.99, 4.871, 21.444], [4.994, 3.614, 23.025], [9.915, 3.536, 15.278], [6.745, 4.908, 23.395], [10.174, 6.999, 17.387], [2.876, 8.182, 17.08], [8.343, 4.906, 19.364], [3.44, 6.346, 15.847], [8.493, 7.398, 21.633], [10.246, 1.03, 21.917], [6.744, 2.467, 23.446], [1.495, 8.864, 23.021], [6.744, 1.032, 21.918], [3.247, 7.715, 23.453], [10.244, 10.159, 23.392], [8.496, 2.149, 21.63], [1.069, 2.037, 17.531], [2.969, 3.797, 19.004], [1.497, 3.613, 23.023], [1.495, 4.869, 21.442], [7.349, 6.996, 15.099], [9.604, 7.277, 13.84], [4.091, 2.903, 15.112], [8.881, 3.276, 18.202], [3.624, 3.628, 13.553], [6.707, 8.245, 16.395], [9.589, 1.042, 14.862], [6.989, 10.004, 16.143], [0.554, 5.022, 17.424], [1.18, 7.777, 15.716], [10.422, 3.35, 17.126], [1.635, 7.099, 18.212], [5.622, 6.844, 11.703], [6.4, 5.507, 15.482], [1.97, 6.336, 14.67], [1.628, 9.25, 14.335], [0.512, 4.035, 13.764], [2.075, 0.488, 13.67], [7.879, 7.213, 13.379], [7.703, 9.896, 14.563]]}, "run_times": ["melt and quench of 2 cells with the learned potential PET-MAD, 64 runs (164 atoms): 2,758 to 4,999 s each on 4 vCPUs (AMD EPYC, Intel Xeon).", "r²SCAN relaxation, 128 runs (164 atoms): 114 to 558 s each on 16 vCPUs (AMD EPYC, Intel Xeon).", "HSE06 single point, 4 runs (164 atoms): 427 to 525 s each on 16 vCPUs (AMD EPYC)."]}